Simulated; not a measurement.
{"formula": "Er3BeCrS7", "space_group": "P6_3", "property": "infrared spectrum", "method": {"name": "r²SCAN, from the harmonic vibrations at Γ and the Born charges, with those charges from Berry phases, and with the electronic permittivity in PBEsol+U (U = 2.8 eV on Cr)", "program": "our DFT code", "known_error": "In our tests of r²SCAN on 200 measured infrared and Raman lines of 41 crystals, half of the frequencies were within 1.6% and nine in ten within 7%, soft ones worst, but no intensity was compared with a measurement; none of those tests used our PAW files with 4f in the core or was on a magnet."}, "notes": ["By symmetry, the optical modes are 12E2, seen in Raman spectra alone; 11A + 11E1, seen in both Raman and infrared spectra; and 12B, seen in neither.", "Only a few kinds of bond are examined in naming a mode's motion, so it may also stretch others.", "The lines are at their harmonic, transverse frequencies. Stability away from Γ wasn't calculated. Intensities are areas, averaged over directions and for a mole of the formula as it's written. A relative one has the largest as 100, and is null where symmetry forbids the line. Brackets give the direction of the field that is absorbed. Only the main shares of the kinetic energy are given.", "The remaining notes are on the crystal's structure and ground state.", "Er is calculated as trivalent, with its 4f electrons held in the core, so their moment and levels are left out. Its PAW file is pslibrary's, regenerated with an added f projector that was set by agreement with VASP.", "r²SCAN can choose the wrong magnetic order, or give one to a crystal that really has none."], "caution": "Some of these results are doubtful; see the notes after them.", "structure": {"cell": {"a": 9.484, "c": 5.999}, "sites": [["Er", "6c", 0.1549, 0.3958, 0], ["Be", "2b", "1/3", "2/3", 0.4129], ["Cr", "2a", 0, 0, 0.3344], ["S", "2b", "1/3", "2/3", 0.764], ["S", "6c", 0.099, 0.2291, 0.5907], ["S", "6c", 0.0999, 0.5791, 0.2767]], "relaxed_in": "r²SCAN", "starting_structure": "a calculated one from the Materials Project"}, "values": {"infrared_active_lines": 22, "strongest_line_cm-1": 509, "its_intensity_km_per_mol": 882, "total_intensity_km_per_mol": 5554, "highest_polar_longitudinal_frequency_cm-1": 554, "lines": [{"frequency_cm-1": 56, "symmetry": "A (∥ c)", "relative_intensity": 0, "raman_active": true, "kinetic_energy": "Er 91%"}, {"frequency_cm-1": 61, "symmetry": "B", "relative_intensity": null, "raman_active": false, "kinetic_energy": "Er 94%"}, {"frequency_cm-1": 73, "symmetry": "E2", "relative_intensity": null, "raman_active": true, "kinetic_energy": "Er 91%"}, {"frequency_cm-1": 79, "symmetry": "E1 (⊥ c)", "relative_intensity": 1, "raman_active": true, "kinetic_energy": "Er 93%"}, {"frequency_cm-1": 81, "symmetry": "E2", "relative_intensity": null, "raman_active": true, "kinetic_energy": "Er 92%"}, {"frequency_cm-1": 88, "symmetry": "E1 (⊥ c)", "relative_intensity": 8, "raman_active": true, "kinetic_energy": "Er 82%"}, {"frequency_cm-1": 89, "symmetry": "B", "relative_intensity": null, "raman_active": false, "kinetic_energy": "Er 85%"}, {"frequency_cm-1": 92, "symmetry": "A (∥ c)", "relative_intensity": 6, "raman_active": true, "kinetic_energy": "S 52%, Cr 28%, Er 20%"}, {"frequency_cm-1": 103, "symmetry": "E2", "relative_intensity": null, "raman_active": true, "kinetic_energy": "Er 90%"}, {"frequency_cm-1": 128, "symmetry": "B", "relative_intensity": null, "raman_active": false, "kinetic_energy": "Er 92%"}, {"frequency_cm-1": 134, "symmetry": "E1 (⊥ c)", "relative_intensity": 45, "raman_active": true, "kinetic_energy": "S 38%, Er 34%, Cr 28%"}, {"frequency_cm-1": 148, "symmetry": "A (∥ c)", "relative_intensity": 2, "raman_active": true, "kinetic_energy": "Er 57%, S 31%"}, {"frequency_cm-1": 166, "symmetry": "A (∥ c)", "relative_intensity": 8, "raman_active": true, "kinetic_energy": "S 60%, Er 39%"}, {"frequency_cm-1": 169, "symmetry": "E1 (⊥ c)", "relative_intensity": 96, "raman_active": true, "kinetic_energy": "S 74%", "motion": "shifts BeS₄ groups"}, {"frequency_cm-1": 179, "symmetry": "E2", "relative_intensity": null, "raman_active": true, "kinetic_energy": "S 81%"}, {"frequency_cm-1": 180, "symmetry": "B", "relative_intensity": null, "raman_active": false, "kinetic_energy": "S 92%"}, {"frequency_cm-1": 188, "symmetry": "E2", "relative_intensity": null, "raman_active": true, "kinetic_energy": "Cr 50%, S 49%"}, {"frequency_cm-1": 197, "symmetry": "A (∥ c)", "relative_intensity": 39, "raman_active": true, "kinetic_energy": "S 79%, Er 16%"}, {"frequency_cm-1": 207, "symmetry": "B", "relative_intensity": null, "raman_active": false, "kinetic_energy": "Cr 53%, S 46%"}, {"frequency_cm-1": 220, "symmetry": "E2", "relative_intensity": null, "raman_active": true, "kinetic_energy": "S 89%"}, {"frequency_cm-1": 221, "symmetry": "B", "relative_intensity": null, "raman_active": false, "kinetic_energy": "S 94%"}, {"frequency_cm-1": 225, "symmetry": "E1 (⊥ c)", "relative_intensity": 11, "raman_active": true, "kinetic_energy": "S 96%"}, {"frequency_cm-1": 227, "symmetry": "A (∥ c)", "relative_intensity": 18, "raman_active": true, "kinetic_energy": "S 87%", "motion": "turns BeS₄ groups"}, {"frequency_cm-1": 232, "symmetry": "E2", "relative_intensity": null, "raman_active": true, "kinetic_energy": "S 89%"}, {"frequency_cm-1": 242, "symmetry": "E1 (⊥ c)", "relative_intensity": 12, "raman_active": true, "kinetic_energy": "S 96%"}, {"frequency_cm-1": 247, "symmetry": "B", "relative_intensity": null, "raman_active": false, "kinetic_energy": "S 80%", "motion": "shifts BeS₄ groups"}, {"frequency_cm-1": 256, "symmetry": "E1 (⊥ c)", "relative_intensity": 4, "raman_active": true, "kinetic_energy": "S 99%"}, {"frequency_cm-1": 257, "symmetry": "E2", "relative_intensity": null, "raman_active": true, "kinetic_energy": "S 93%"}, {"frequency_cm-1": 270, "symmetry": "E1 (⊥ c)", "relative_intensity": 36, "raman_active": true, "kinetic_energy": "S 92%", "motion": "bends BeS₄ groups"}, {"frequency_cm-1": 275, "symmetry": "A (∥ c)", "relative_intensity": 82, "raman_active": true, "kinetic_energy": "Cr 50%, S 50%", "motion": "stretches Cr–S"}, {"frequency_cm-1": 277, "symmetry": "E2", "relative_intensity": null, "raman_active": true, "kinetic_energy": "S 73%, Cr 25%", "motion": "stretches Cr–S"}, {"frequency_cm-1": 291, "symmetry": "E2", "relative_intensity": null, "raman_active": true, "kinetic_energy": "S 90%", "motion": "stretches Cr–S"}, {"frequency_cm-1": 299, "symmetry": "E2", "relative_intensity": null, "raman_active": true, "kinetic_energy": "S 94%"}, {"frequency_cm-1": 303, "symmetry": "E1 (⊥ c)", "relative_intensity": 58, "raman_active": true, "kinetic_energy": "S 84%"}, {"frequency_cm-1": 307, "symmetry": "B", "relative_intensity": null, "raman_active": false, "kinetic_energy": "S 99%"}, {"frequency_cm-1": 321, "symmetry": "A (∥ c)", "relative_intensity": 3, "raman_active": true, "kinetic_energy": "S 95%", "motion": "bends BeS₄ groups"}, {"frequency_cm-1": 327, "symmetry": "B", "relative_intensity": null, "raman_active": false, "kinetic_energy": "S 71%, Cr 29%", "motion": "stretches Cr–S"}, {"frequency_cm-1": 334, "symmetry": "A (∥ c)", "relative_intensity": 5, "raman_active": true, "kinetic_energy": "S 98%", "motion": "stretches Cr–S"}, {"frequency_cm-1": 338, "symmetry": "B", "relative_intensity": null, "raman_active": false, "kinetic_energy": "S 97%", "motion": "bends BeS₄ groups"}, {"frequency_cm-1": 340, "symmetry": "A (∥ c)", "relative_intensity": 14, "raman_active": true, "kinetic_energy": "S 99%", "motion": "stretches Be–S symmetrically"}, {"frequency_cm-1": 351, "symmetry": "B", "relative_intensity": null, "raman_active": false, "kinetic_energy": "S 84%", "motion": "stretches Be–S symmetrically"}, {"frequency_cm-1": 355, "symmetry": "E1 (⊥ c)", "relative_intensity": 6, "raman_active": true, "kinetic_energy": "S 62%, Cr 36%", "motion": "stretches Cr–S"}, {"frequency_cm-1": 509, "symmetry": "E1 (⊥ c)", "relative_intensity": 100, "raman_active": true, "kinetic_energy": "Be 85%", "motion": "stretches Be–S antisymmetrically"}, {"frequency_cm-1": 527, "symmetry": "E2", "relative_intensity": null, "raman_active": true, "kinetic_energy": "Be 83%, S 16%", "motion": "stretches Be–S antisymmetrically"}, {"frequency_cm-1": 536, "symmetry": "A (∥ c)", "relative_intensity": 75, "raman_active": true, "kinetic_energy": "Be 88%", "motion": "stretches Be–S antisymmetrically"}, {"frequency_cm-1": 546, "symmetry": "B", "relative_intensity": null, "raman_active": false, "kinetic_energy": "Be 89%", "motion": "stretches Be–S antisymmetrically"}]}, "ground_state": {"method": "r²SCAN", "program": "our DFT code", "energy_above_hull_meV_per_atom": 55, "magnetic_order_without_4f_moments": "antiferromagnetic"}, "notes_on_the_results": {"notes": ["HSE06 gave no electronic permittivity. The response to a field didn't converge with the k-points of our usual mesh, and no finer one was run. So PBEsol stood in for HSE06, with a U of 2.8 eV on Cr. In our tests PBEsol+U's value was 8 to 34% above HSE06's in seven magnets, and 81% in one with a narrow gap, so it doesn't compare well with another crystal's in HSE06.", "The second strongest line, at 169 cm⁻¹, is 96% as strong as the strongest, so a small error could make them change places.", "The Born charges, as means over directions and each element's atoms, are 3.99 for Er, 1.68 for Be, 2.16 for Cr and −2.26 for S. A line's dipole needn't follow from the mean Born charges, since their principal values run from 3.24 to 4.99 for Er, from 1.37 to 3.74 for Cr and from −3.02 to −1.64 for S.", "The remaining notes are on the crystal's structure and ground state.", "Without a U, the gap in r²SCAN of a compound with moments on an open d shell can be several times too narrow."]}, "run_times": {"this_property": ["Our DFT code, r²SCAN finite-difference Γ-point phonons with their ground state (24 atoms, 96 k-points, spin-polarised): 49 min on 16 vCPUs (Intel Xeon).", "Our DFT code, r²SCAN single point with Berry-phase polarisation, 25 runs (24 atoms, 112 k-points, spin-polarised): 29 s to 2.3 min each on 16 vCPUs, summing to 30 min.", "Our DFT code, HSE06 single point (24 atoms, 36 k-points, spin-polarised): 10 min on 16 vCPUs (AMD EPYC).", "Our DFT code, HSE06 DFPT permittivity and Born charges with their ground state (24 atoms, 36 k-points, spin-polarised): 8.3 h on 32 vCPUs (Intel Xeon).", "Our DFT code, PBEsol+U single point (24 atoms, 36 k-points, spin-polarised): 67 s on 4 vCPUs (AMD EPYC).", "Our DFT code, PBEsol+U single point (24 atoms, 112 k-points, spin-polarised): 45 s on 16 vCPUs (Intel Xeon).", "Our DFT code, PBEsol+U single point with band energies, 3 runs (24 atoms, 112 k-points, spin-polarised): from 30 s (bands at 9 k-points) to 1.8 min (bands at 59 k-points) on 16 vCPUs, summing to 3.3 min.", "Our DFT code, PBEsol+U DFPT permittivity and Born charges with their ground state (24 atoms, 96 k-points, 288-point k-mesh for the field's response in a reduced basis, spin-polarised): 21 min on 32 vCPUs (Intel Xeon).", "Together these used 302 vCPU-hours."]}}